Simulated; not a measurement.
{"formula": "K2TiF6", "space_group": "P-3m1", "property": "infrared spectrum", "method": {"name": "r²SCAN, from the harmonic vibrations at Γ and the Born charges", "program": "dft", "known_error": "In our tests of r²SCAN on 200 measured infrared and Raman lines of 41 crystals, half of the frequencies were within 1.6% and nine in ten within 7%, soft ones worst, but no intensity was compared with a measurement."}, "notes": ["By symmetry, the optical modes are 3A1g + 4Eg, seen in Raman spectra alone; 3A2u + 4Eu, seen in infrared spectra alone; and A1u + A2g, seen in neither.", "Only a few kinds of bond are examined in naming a mode's motion, so it may also stretch others.", "The lines are at their harmonic, transverse frequencies. Stability away from Γ wasn't calculated. Intensities are areas, averaged over directions and for a mole of the formula as it's written. A relative one has the largest as 100, and is null where symmetry forbids the line. Brackets give the direction of the field that is absorbed. Only the main shares of the kinetic energy are given.", "The remaining notes are on the crystal's structure and ground state.", "The gap of a halide in r²SCAN is typically 25 to 35% too narrow, by our tests."], "structure": {"cell": {"a": 5.7, "c": 4.603}, "sites": [["K", "2d", "1/3", "2/3", 0.2998], ["Ti", "1a", 0, 0, 0], ["F", "6i", 0.1576, 0.8424, 0.7735]], "relaxed_in": "r²SCAN", "starting_structure": "a measured one from the Crystallography Open Database"}, "values": {"infrared_active_lines": 7, "strongest_line_cm-1": 570, "its_intensity_km_per_mol": 1420, "total_intensity_km_per_mol": 2739, "highest_polar_longitudinal_frequency_cm-1": 678, "lines": [{"frequency_cm-1": 60, "symmetry": "A2g", "relative_intensity": null, "raman_active": false, "kinetic_energy": "F 100%", "motion": "turns TiF₆ groups"}, {"frequency_cm-1": 85, "symmetry": "Eg", "relative_intensity": null, "raman_active": true, "kinetic_energy": "F 98%", "motion": "turns TiF₆ groups"}, {"frequency_cm-1": 105, "symmetry": "A2u (∥ c)", "relative_intensity": 9, "raman_active": false, "kinetic_energy": "K 67%, F 26%"}, {"frequency_cm-1": 106, "symmetry": "A1g", "relative_intensity": null, "raman_active": true, "kinetic_energy": "K 100%"}, {"frequency_cm-1": 125, "symmetry": "Eu (⊥ c)", "relative_intensity": 24, "raman_active": false, "kinetic_energy": "K 66%, F 30%"}, {"frequency_cm-1": 131, "symmetry": "Eg", "relative_intensity": null, "raman_active": true, "kinetic_energy": "K 98%"}, {"frequency_cm-1": 178, "symmetry": "Eu (⊥ c)", "relative_intensity": 0, "raman_active": false, "kinetic_energy": "F 99%", "motion": "bends TiF₆ groups"}, {"frequency_cm-1": 184, "symmetry": "A1u", "relative_intensity": null, "raman_active": false, "kinetic_energy": "F 100%", "motion": "bends TiF₆ groups"}, {"frequency_cm-1": 253, "symmetry": "A2u (∥ c)", "relative_intensity": 6, "raman_active": false, "kinetic_energy": "F 66%, Ti 34%", "motion": "bends TiF₆ groups"}, {"frequency_cm-1": 286, "symmetry": "Eg", "relative_intensity": null, "raman_active": true, "kinetic_energy": "F 100%", "motion": "bends TiF₆ groups"}, {"frequency_cm-1": 295, "symmetry": "Eu (⊥ c)", "relative_intensity": 7, "raman_active": false, "kinetic_energy": "F 70%, Ti 29%", "motion": "bends TiF₆ groups"}, {"frequency_cm-1": 297, "symmetry": "A1g", "relative_intensity": null, "raman_active": true, "kinetic_energy": "F 100%", "motion": "bends TiF₆ groups"}, {"frequency_cm-1": 467, "symmetry": "Eg", "relative_intensity": null, "raman_active": true, "kinetic_energy": "F 100%", "motion": "stretches Ti–F antisymmetrically"}, {"frequency_cm-1": 556, "symmetry": "A2u (∥ c)", "relative_intensity": 46, "raman_active": false, "kinetic_energy": "F 61%, Ti 39%", "motion": "stretches Ti–F antisymmetrically"}, {"frequency_cm-1": 570, "symmetry": "Eu (⊥ c)", "relative_intensity": 100, "raman_active": false, "kinetic_energy": "F 53%, Ti 46%", "motion": "stretches Ti–F antisymmetrically"}, {"frequency_cm-1": 605, "symmetry": "A1g", "relative_intensity": null, "raman_active": true, "kinetic_energy": "F 100%", "motion": "stretches Ti–F symmetrically"}]}, "measured": ["The measured highest Raman-active phonon that isn't an LO mode is 614 cm⁻¹, at room temperature, by Raman spectroscopy (Parker et al., Inorganic Chemistry, 2022).", "A measured frequency includes anharmonicity, which a harmonic one leaves out, and a mode that the measurement doesn't see can lie higher."], "ground_state": {"method": "r²SCAN", "program": "dft", "energy_above_hull_meV_per_atom": 0, "magnetic_order": "none"}, "notes_on_the_results": {"notes": ["The Born charges, as means over directions and each element's atoms, are 1.24 for K, 4.20 for Ti and −1.12 for F. A line's dipole needn't follow from the mean Born charges, since their principal values run from −1.89 to −0.71 for F."]}, "run_times": {"this_property": ["r²SCAN DFPT Γ-point phonons, permittivity and Born charges with their ground state (9 atoms, 80 k-points, further k-points of its own for the field's response): 14 s on 16 vCPUs (AMD EPYC)."]}}